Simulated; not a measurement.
{"formula": "MgScO(BO3)", "space_group": "Pmc2_1", "property": "Pockels effect", "method": {"name": "r²SCAN perturbation theory for χ⁽²⁾, the Raman tensors, the Born charges and the vibrations at Γ, in a clamped cell at 0 K and at low optical frequency", "program": "The DFT code, with our own scripts for combining those by Veithen, Gonze and Ghosez's formula", "known_error": "In our tests on ten bulk crystals with gaps over 1.5 eV in r²SCAN, a main entry was typically 16% from the measured one and 0.6 to 1.3 times it, but three or four times off against films of AlN and GaN, and other entries were rougher."}, "notes": ["r is in Voigt's notation, with x, y and z along a, b and c. Symmetry gives the entries that aren't listed, and all change sign in the inverted crystal.", "Each largest value is over all polarisations of the light and directions of the field. The field's sense, which isn't given, is the one that makes r positive, and its parts' signs follow that.", "A field E changes the refractive index n by −n³rE/2.", "The remaining notes are on the crystal's structure and ground state.", "The gap in r²SCAN is typically 20 to 30% too narrow, by our tests."], "caution": "The crystal's structure or ground state is in some doubt; see the notes after the results.", "structure": {"cell": {"a": 3.217, "b": 9.445, "c": 9.432}, "sites": [["Mg", "2a", 0, 0.0596, 0], ["Mg", "2a", 0, 0.3163, 0.4782], ["Sc", "2b", 0.5, 0.1667, 0.7064], ["Sc", "2b", 0.5, 0.4451, 0.1983], ["B", "2a", 0, 0.3707, 0.9267], ["B", "2b", 0.5, 0.1249, 0.2724], ["O", "2a", 0, 0.1333, 0.5866], ["O", "2a", 0, 0.2412, 0.8639], ["O", "2a", 0, 0.381, 0.0728], ["O", "2a", 0, 0.497, 0.8495], ["O", "2b", 0.5, 0.0035, 0.3566], ["O", "2b", 0.5, 0.1082, 0.129], ["O", "2b", 0.5, 0.2583, 0.3348], ["O", "2b", 0.5, 0.3678, 0.611]], "relaxed_in": "r²SCAN", "starting_structure": "a calculated one from the Materials Project"}, "values": {"largest_r_pm_per_V": 2.21, "largest_n3r_pm_per_V": 12.8, "largest_n3r_over_the_permittivity_along_the_field_pm_per_V": 1.42, "of_the_largest_r": {"light_polarised": "along c", "field": "along c", "electrons_part_pm_per_V": 0.73, "ions_part_pm_per_V": 1.48, "clamped_permittivity_along_the_field": 8.99, "vibrations_that_give_most": [{"frequency_cm-1": 357, "part_pm_per_V": 0.71, "kinetic_energy": "61% on O and 26% on Sc"}, {"frequency_cm-1": 558, "part_pm_per_V": 0.23, "kinetic_energy": "81% on O and 11% on Sc"}, {"frequency_cm-1": 513, "part_pm_per_V": 0.19, "kinetic_energy": "73% on O and 13% on Mg"}]}, "r_pm_per_V": {"r33": -2.21, "r51": 0.98, "r42": -0.87, "r13": 0.81, "r23": -0.21}, "electrons_parts_pm_per_V": {"r33": -0.73, "r51": 0.62, "r42": -0.2, "r13": 0.62, "r23": -0.19}, "ions_parts_pm_per_V": {"r33": -1.48, "r51": 0.36, "r42": -0.67, "r13": 0.19, "r23": -0.03}, "refractive_indices_for_light_polarised": {"along a": 1.794, "along b": 1.86, "along c": 1.796}}, "ground_state": {"method": "r²SCAN", "program": "dft", "energy_above_hull_meV_per_atom": 18, "magnetic_order": "none"}, "notes_on_the_results": {"notes": ["The electrons' response keeps r²SCAN's own gap, which is about 3.9 eV on its k-mesh, though a mesh can miss the band edges. The cell is clamped, as above its acoustic resonances, so the part that a piezoelectric strain adds is left out.", "The product n³r is largest for about the same light and field as r.", "The ratio of n³r to the clamped permittivity along the field is largest for about the same light and field as r.", "The remaining notes are on the crystal's structure and ground state.", "The crystal lies 18 meV per atom above another structure of this formula, one from OQMD in space group Pnma."]}, "run_times": {"this_property": ["r²SCAN DFPT Raman tensors and χ⁽²⁾ with their ground state (28 atoms, 20 k-points, 63-point k-mesh for the density and further k-points of its own for the field's response): 3.4 min on 16 vCPUs (Intel Xeon).", "r²SCAN DFPT Γ-point phonons, permittivity and Born charges with their ground state (28 atoms, 32 k-points, further k-points of its own for the field's response): 2.5 min on 16 vCPUs (Intel Xeon).", "Together these used 94 vCPU-minutes."]}}